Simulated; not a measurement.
{"formula": "Ba3In8Bi3", "space_group": "Immm", "property": "electric field gradients and quadrupole couplings", "method": {"name": "r²SCAN+rVV10", "program": "dft", "known_error": "In our tests on 74 crystals, 83 quadrupole couplings of various elements lay typically 10% from the measured ones, and within 25% four times in five, though small ones can be far off."}, "notes": ["The gradients are for atoms at rest. Vzz is the tensor's principal value of largest size. A coupling is the size of eQVzz/h, for the isotope's tabulated quadrupole moment Q (Stone, IAEA, INDC(NDS)-0833, 2021, and for Bi arXiv:2503.19488). A site's number counts its element's sites in the structure's order. The gradients are calculated with harder PAW data than usual, which can change the gradients at elements other than Bi by about a tenth.", "Spin–orbit coupling is left out, which can move the gradients at and beside In and Bi. In our tests it moved some heavy elements' by next to nothing, and Bi's in Bi₂Se₃ by over half."], "caution": "Some of these results are doubtful; see the notes after them.", "values": {"sites": {"Ba1": {"Vzz_1e21_V_per_m2": 1.69, "asymmetry": 0.06, "isotope": "137Ba", "quadrupole_coupling_size_MHz": 9.63, "highest_NQR_line_MHz": 4.82}, "Ba2": {"Vzz_1e21_V_per_m2": 3.44, "asymmetry": 0.72, "isotope": "137Ba", "quadrupole_coupling_size_MHz": 19.6, "highest_NQR_line_MHz": 10.6}, "In1": {"Vzz_1e21_V_per_m2": 8.13, "asymmetry": 0.99, "isotope": "115In", "quadrupole_coupling_size_MHz": 152, "highest_NQR_line_MHz": 23.2}, "In2": {"Vzz_1e21_V_per_m2": 4.82, "asymmetry": 0.22, "isotope": "115In", "quadrupole_coupling_size_MHz": 90.0, "highest_NQR_line_MHz": 14.9}, "Bi1": {"Vzz_1e21_V_per_m2": 96.5, "asymmetry": 0.41, "Vzz_axis": "along b", "isotope": "209Bi", "quadrupole_coupling_size_MHz": 985, "highest_NQR_line_MHz": 162}, "Bi2": {"Vzz_1e21_V_per_m2": -39.8, "asymmetry": 0.16, "Vzz_axis": "along b", "isotope": "209Bi", "quadrupole_coupling_size_MHz": 406, "highest_NQR_line_MHz": 67.6}}}, "structure": {"cell": {"a": 4.995, "b": 11.502, "c": 15.186}, "sites": [["Ba", "2a", 0, 0, 0], ["Ba", "4i", 0, 0, 0.327], ["In", "8l", 0, 0.2645, 0.1495], ["In", "8l", 0, 0.3753, 0.3273], ["Bi", "2d", 0.5, 0, 0.5], ["Bi", "4h", 0, 0.2339, 0.5]], "relaxed_in": "r²SCAN+rVV10", "starting_structure": "a calculated one from the Alexandria database"}, "ground_state": {"method": "r²SCAN+rVV10", "program": "dft", "energy_above_hull_meV_per_atom": 70, "magnetic_order": "none"}, "notes_on_the_results": {"notes": ["By Löwdin's projections, Bi1's p orbital along the axis of Vzz holds 0.80 electrons, and the two across it 1.17 each on average; Bi2's p orbital along the axis of Vzz holds 1.16 electrons, and the two across it 0.96 each on average. These counts move charge from anions to cations, so they compare only between sites with like neighbours, and to about 0.03 electron. In our tests such counts followed large changes of a gradient, but not always those of about 10%.", "At Ba1, Ba2, In1 and In2, a coarser mesh of k-points may change the gradient by up to a quarter, or by 0.04 × 10²¹ V/m² where it is small.", "Where the asymmetry is near 1, Vzz's sign and axis say little."]}, "run_times": {"this_property": ["r²SCAN+rVV10 single point with electric field gradients, 2 runs (14 atoms, 800 eV cutoff): 46 s (288 k-points) and 83 s (432 k-points) on 16 vCPUs (AMD EPYC).", "r²SCAN+rVV10 single point (14 atoms, 288 k-points): 25 s on 16 vCPUs (AMD EPYC).", "Together these used 41 vCPU-minutes."]}}